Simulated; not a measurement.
{"formula": "Pt2Se3S", "space_group": "P-3m1", "property": "electronic permittivity and Born charges", "method": {"name": "HSE06 perturbation theory, with the ions held, on the structure from r²SCAN+rVV10", "program": "dft", "known_error": "In our tests of HSE06 on 19 crystals without moments, the electronic permittivity was typically 2% from the measured one, and at worst 35% too low."}, "notes": ["The structure's stability wasn't tested in HSE06.", "The values leave out spin–orbit coupling."], "caution": "Some of these results are doubtful; see the notes after them.", "values": {"electronic_permittivity": null, "refractive_index": null, "principal_refractive_indices": null, "birefringence": null, "reflectance_below_the_gap": null, "electronic_polarisability_Å3_per_formula_unit": null, "electronic_permittivity_tensor": null, "born_charges_e": null}, "structure": {"cell": {"a": 7.353, "c": 5.3}, "sites": [["Pt", "1a", 0, 0, 0], ["Pt", "3e", 0.5, 0, 0], ["Se", "6i", 0.166, 0.834, 0.2529], ["S", "2d", "1/3", "2/3", 0.7886]], "relaxed_in": "r²SCAN+rVV10", "starting_structure": "a calculated one from the Alexandria database"}, "ground_state": {"method": "r²SCAN+rVV10", "program": "dft", "energy_above_hull_meV_per_atom": 4, "magnetic_order": "none"}, "notes_on_the_results": {"notes": ["The numbers that follow are only as calculated, and are too unsure to count as results. The response to a field didn't converge with the k-points of our usual mesh, and no finer one was run. The DFT code puts the error of ε∞ at 2.5.", "Electronic permittivity ε∞, with the ions held: 20.54 in the plane of a and b and 12.26 along c, with a mean of 17.78. Well below the gap and above the vibrations, the mean gives a refractive index of 4.216, and the birefringence is 1.030, with the lower index for a field along c.", "Born charges in e, as means over directions: Pt1 +1.77 (principal values +0.20, +2.55 and +2.55), Pt2 +2.24 (principal values −0.42, +3.29 and +3.84), Se −1.11 (principal values −1.93, −1.48 and +0.09), S −0.92 (principal values −1.60, −1.60 and +0.43).", "Where the gap without exact exchange is narrow or closed, as it is here, HSE06's electronic permittivity can be far off.", "The remaining notes are on the crystal's structure and ground state.", "In r²SCAN+rVV10, a gap as narrow as this crystal's is often half the real one, or less."]}, "run_times": {"this_property": ["HSE06 single point (12 atoms, 36 k-points): 19 s on 16 vCPUs (AMD EPYC).", "HSE06 DFPT permittivity and Born charges with their ground state (12 atoms, 36 k-points, 6×6×6 k-mesh for the field's response in a reduced basis, 12-point k-mesh for the exact exchange in that response): 20 min on 32 vCPUs (AMD EPYC).", "Together these used 11 vCPU-hours."]}}